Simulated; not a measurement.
{"series": "Loss of NiPr2 from Te(NiPr2)Z as a radical, in the gas", "what_changes": "the ligand Z, which stays", "about": "These values are gathered from the members' own records, and the series may have further members that aren't given here. A pair of members is compared in the methods that have both. The methods disagree on it if two put it in opposite orders, each by more than any stated margin, and it's otherwise too close to tell if one is within that margin. Signs are counted likewise. A percentage is null where the mean size is within the margin. Agreement between methods doesn't show that they're right.", "quantities": [{"quantity": "the reaction's enthalpy at 298 K, in kJ/mol", "methods_and_checks": ["Single points, in Gaussian bases, on PBE0-D3(BJ) structures, with shared vibrational and spin–orbit terms. CCSD(T) is in a triple-zeta basis, with MP2's correction to quadruple zeta. A member may never have been made. The check that follows covers only the members that are marked as within it. On 36 measured main-group bond enthalpies (nearly all to H, halogens or alkyls, and none of them to Ga or In), ωB97M-V is off by a mean of 10 kJ/mol (3.1%), and passes the marks that were set beforehand."], "members": [{"member": "TeH(NiPr2) (Z = H)", "note": "TeH has a degenerate ground state, whose spin–orbit lowering (about 22 kJ/mol to first order) is treated only roughly, and may be missed in part or wholly. Every method shares that error.", "ωB97M-V": 155.7, "PBE0-D3(BJ)": 155.2, "r²SCAN-D4": 136.2, "ωB97M(2)": 167.6, "CCSD(T)": 164.0}, {"member": "TeMe(NiPr2) (Z = Me)", "note": "TeMe has a degenerate ground state, whose spin–orbit lowering (about 22 kJ/mol to first order) is treated only roughly, and may be missed in part or wholly. Every method shares that error.", "ωB97M-V": 163.0, "PBE0-D3(BJ)": 161.1, "r²SCAN-D4": 143.0, "ωB97M(2)": 175.3, "CCSD(T)": 172.0}, {"member": "TeCl(NiPr2) (Z = Cl)", "note": "TeCl has a degenerate ground state, whose spin–orbit lowering (about 22 kJ/mol to first order) is treated only roughly, and may be missed in part or wholly. Every method shares that error.", "ωB97M-V": 189.7, "PBE0-D3(BJ)": 189.7, "r²SCAN-D4": 176.5, "ωB97M(2)": 204.8, "CCSD(T)": 200.7}, {"member": "Te(NiPr2)2 (Z = NiPr2, diisopropylamido)", "ωB97M-V": 163.0, "PBE0-D3(BJ)": 152.5, "r²SCAN-D4": 132.9, "ωB97M(2)": 169.0, "CCSD(T)": 167.1}], "agreement": {"margin": 4.0, "all methods": {"on_each_member's_sign": {"agree": 4, "disagree": 0}, "on_each_pair's_order": {"agree": 4, "disagree": 0, "too_close_to_tell": 2}}, "PBE0-D3(BJ) against ωB97M-V": {"on_each_member's_sign": {"agree": 4, "disagree": 0}, "on_each_pair's_order": {"agree": 4, "disagree": 0, "too_close_to_tell": 2}, "mean_difference": -3.23, "mean_absolute_difference_as_percent_of_the_mean_size": 1.9, "mean_absolute_difference_in_changes_between_members_as_percent_of_their_mean_size": 32.3}, "r²SCAN-D4 against ωB97M-V": {"on_each_member's_sign": {"agree": 4, "disagree": 0}, "on_each_pair's_order": {"agree": 4, "disagree": 0, "too_close_to_tell": 2}, "mean_difference": -20.7, "mean_absolute_difference_as_percent_of_the_mean_size": 12.3, "mean_absolute_difference_in_changes_between_members_as_percent_of_their_mean_size": 50.2}, "ωB97M(2) against ωB97M-V": {"on_each_member's_sign": {"agree": 4, "disagree": 0}, "on_each_pair's_order": {"agree": 4, "disagree": 0, "too_close_to_tell": 2}, "mean_difference": 11.3, "mean_absolute_difference_as_percent_of_the_mean_size": 6.7, "mean_absolute_difference_in_changes_between_members_as_percent_of_their_mean_size": 27.2}, "CCSD(T) against ωB97M-V": {"on_each_member's_sign": {"agree": 4, "disagree": 0}, "on_each_pair's_order": {"agree": 4, "disagree": 0, "too_close_to_tell": 2}, "mean_difference": 8.1, "mean_absolute_difference_as_percent_of_the_mean_size": 4.8, "mean_absolute_difference_in_changes_between_members_as_percent_of_their_mean_size": 21.0}}}, {"quantity": "the length of the bond that breaks, in Å", "methods_and_checks": ["Relaxed in PBE0-D3(BJ), in the DFT code. On 33 measured gas-phase bond lengths, PBE0-D3(BJ) is off by a mean of 0.009 Å (0.5%), and passes the marks that were set beforehand."], "members": [{"member": "TeH(NiPr2) (Z = H)", "PBE0-D3(BJ)": 2.009}, {"member": "TeMe(NiPr2) (Z = Me)", "PBE0-D3(BJ)": 2.018}, {"member": "TeCl(NiPr2) (Z = Cl)", "PBE0-D3(BJ)": 1.955}, {"member": "Te(NiPr2)2 (Z = NiPr2, diisopropylamido)", "PBE0-D3(BJ)": 1.999}]}]}